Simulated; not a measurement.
{"formula": "Ni14IrCu", "space_group": "Amm2", "property": "relaxed structure and formation energy", "method": {"name": "r²SCAN", "program": "dft", "known_error": "On magnetic metals in our tests, it missed measured formation enthalpies by 0.08 eV per atom and volumes by 2% on average. Its competing phases and elements may have used any of our builds. Put on one zero, their energies agreed within 0.13 meV per atom in nine of ten, but about one magnetic run in fifty ended in another state."}, "notes": ["A learned potential took the relaxation's first steps, and DFT finished it. No distortion of lower symmetry was looked for, except any that an order of spins or orbitals brings, so the crystal may be unstable against one.", "The values with spin–orbit coupling rest on a further run, with no atom moved and the spins started along c. All the others leave it out.", "The hull is built from a list of measured and predicted phases of these elements, in the same method. Most of those were relaxed by a learned potential and then loosely by DFT, which in a few left the potential's cell as it was.", "In our tests the cohesive energies of 22 transition metals missed by 0.4 eV per atom on average, and a compound carries its elements' errors in proportion.", "The states at the Fermi level are averaged over about 0.1 eV.", "A label such as Ni1 counts that element's sites, in the structure's order.", "The formation energy is relative to ferromagnetic fcc Ni, fcc Ir and fcc Cu.", "Our list of phases has no other structure of this formula, so none was compared.", "r²SCAN can give a metal moments that are too large, or that the real one lacks, and can choose the wrong order."], "values": {"formation_energy_eV_per_atom": 0.033, "energy_above_hull_meV_per_atom": 36, "cohesive_energy_eV_per_atom": 4.73, "band_gap_eV": 0.0, "states_at_fermi_level_per_eV_per_atom": 1.16, "unenhanced_sommerfeld_coefficient_mJ_per_K2_per_mol_of_atoms": 2.73, "density_g_per_cm3": 10.26, "volume_Å3_per_atom": 10.9, "magnetic_order": "ferromagnetic", "kind_of_order_is_decided_in_this_method": true, "net_moment_μB_per_formula_unit": 10.66, "formation_energy_with_spin_orbit_eV_per_atom": 0.031, "band_gap_with_spin_orbit_eV": 0.0, "states_at_fermi_level_with_spin_orbit_per_eV_per_atom": 1.16, "dimensions_of_bonding": 3, "is_polar": true, "nearest_neighbours_Å": {"Ni–Ni": 2.46, "Ni–Cu": 2.48, "Ni–Ir": 2.49}, "neighbours": {"Ni1, Ni2 and Ni5": "12 Ni at 2.46 to 2.50 Å [anticuboctahedron]", "Ni3": "11 Ni at 2.47 to 2.51 Å and 1 Cu at 2.51 Å [cuboctahedron]", "Ni4": "11 Ni (5 at 2.47, 2 at 2.49 and 4 at 2.50 Å) and 1 Ir at 2.51 Å [cuboctahedron]", "Ni6": "8 Ni (1 at 2.47, 2 at 2.50 and 5 at 2.51 Å), 2 Cu at 2.48 and 2.50 Å and 2 Ir at 2.49 Å [anticuboctahedron]", "Ni7": "10 Ni at 2.46 to 2.51 Å, 1 Cu at 2.52 Å and 1 Ir at 2.52 Å [cuboctahedron]", "Ir": "10 Ni (4 at 2.49, 2 at 2.51 and 4 at 2.52 Å) and 2 Cu at 2.49 Å [anticuboctahedron]", "Cu": "10 Ni at 2.48 to 2.52 Å and 2 Ir at 2.49 Å [anticuboctahedron]"}, "lowest_mixture_of_other_formulas": [{"formula": "Ni", "share_of_atoms": 0.812}, {"formula": "NiIr", "space_group": "I4_1/amd", "share_of_atoms": 0.125, "formation_energy_eV_per_atom": -0.021, "structure_is_from": "Alexandria"}, {"formula": "Cu", "share_of_atoms": 0.062}], "energy_above_that_mixture_meV_per_atom": 36}, "structure": {"cell": {"a": 8.13, "b": 4.977, "c": 8.619}, "sites": [["Ni", "2a", 0, 0, 0], ["Ni", "2a", 0, 0, 0.4997], ["Ni", "4c", 0.2471, 0, 0.166], ["Ni", "4c", 0.2473, 0, 0.6652], ["Ni", "4d", 0, 0.2492, 0.7491], ["Ni", "4e", 0.5, 0.2481, 0.5823], ["Ni", "8f", 0.2457, 0.2487, 0.417], ["Ir", "2b", 0.5, 0, 0.8328], ["Cu", "2b", 0.5, 0, 0.3326]], "relaxed_in": "r²SCAN", "before_relaxation": {"source": "a calculated one from the Alexandria database", "space_group": "Amm2", "cell": {"a": 8.214, "b": 5.031, "c": 8.718}, "sites": [["Ni", "2a", 0, 0, 0], ["Ni", "2a", 0, 0, 0.4997], ["Ni", "4c", 0.2466, 0, 0.1653], ["Ni", "4c", 0.2473, 0, 0.6653], ["Ni", "4d", 0, 0.2499, 0.7494], ["Ni", "4e", 0.5, 0.2485, 0.5825], ["Ni", "8f", 0.2457, 0.2497, 0.4167], ["Ir", "2b", 0.5, 0, 0.833], ["Cu", "2b", 0.5, 0, 0.3328]]}}, "run_times": {"relaxation_and_ground_state": ["The learned potential PET-OMat, first guess at the structure, which DFT may not use (16 atoms): 10 s on 4 vCPUs (AMD EPYC).", "r²SCAN single point, 2 runs (16 atoms): 59 s (256 k-points, light settings) and 90 s (48 k-points, spin-polarised) on 4 vCPUs (Intel Xeon).", "r²SCAN single point, 14 runs (16 atoms): from 23 s (256 k-points, spin-polarised, light settings) to 3.1 min (1,296 k-points, spin-polarised) on 16 vCPUs, summing to 13 min.", "r²SCAN relaxation, 3 runs (16 atoms): from 31 s (256 k-points, 5 steps) to 4.7 min (1,296 k-points, spin-polarised, 4 steps) on 16 vCPUs (Intel Xeon), summing to 7.0 min.", "r²SCAN single point with band energies (16 atoms, 1,296 k-points, bands at 219 k-points, spin-polarised): 4.2 min on 16 vCPUs (Intel Xeon).", "r²SCAN single point with density of states (16 atoms, 108 k-points, 864-point k-mesh for the density of states, spin-polarised): 61 s on 16 vCPUs (Intel Xeon).", "r²SCAN+SOC single point with density of states (16 atoms, 108 k-points, 864-point k-mesh for the density of states): 4.2 min on 16 vCPUs (Intel Xeon).", "Together these used 8.1 vCPU-hours."]}}